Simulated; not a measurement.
{"formula": "Li2HfO3", "space_group": "C2/c", "property": "spin–orbit splittings at the band edges", "method": {"name": "r²SCAN with spin–orbit coupling", "program": "dft", "known_error": "In our tests on 11 semiconductors with no atom heavier than tellurium, r²SCAN's split-off energies were typically 5% under the measured ones (in Carrier and Wei, arXiv:cond-mat/0403409), while its gaps are usually too narrow, and its spin splittings have had only one test against measurement (Sakano et al., arXiv:1205.3005)."}, "notes": ["The bands, and so the gap, were made self-consistent with spin–orbit coupling, with no atom moved.", "The crystal has an inversion, which with time reversal keeps every level twofold, so no band's spins are split.", "Coordinates of k are in the reciprocal axes of the conventional cell.", "The remaining notes are on the crystal's structure and ground state.", "The gap in r²SCAN is typically 20 to 30% too narrow, by our tests."], "caution": "Some of these results are doubtful; see the notes after them.", "values": {"r²SCAN_gap_without_the_coupling_eV": 4.93, "r²SCAN_gap_with_the_coupling_eV": 4.91, "valence_top_at": "Γ", "conduction_bottom_at": "zone-boundary point k = (0, 1, 0)", "valence_spin_splitting_meV": 0, "valence_spin_splitting_coefficient_α_eV_Å": 0, "conduction_spin_splitting_meV": 0, "conduction_spin_splitting_coefficient_α_eV_Å": 0}, "structure": {"cell": {"a": 5.363, "b": 8.967, "c": 5.359, "beta": 112.29}, "sites": [["Li", "4e", 0, 0.2407, 0.25], ["Li", "4e", 0, 0.9249, 0.25], ["Hf", "4e", 0, 0.5913, 0.25], ["O", "4c", 0.25, 0.25, 0], ["O", "8f", 0.2298, 0.4243, 0.5135]], "relaxed_in": "r²SCAN", "starting_structure": "a calculated one from the Materials Cloud three-dimensional crystals database, as copied in the data set Massive Atomic Diversity"}, "ground_state": {"method": "r²SCAN", "program": "dft", "energy_above_hull_meV_per_atom": 0, "magnetic_order": "none"}, "notes_on_the_results": {"notes": ["Without the coupling, the valence edge at Γ has three levels within 151 meV. With it, the second pair of levels there lies 105 meV lower than the first, and the third 208 meV lower. The closest fit to one threefold level has a split-off energy of 119 meV. That doesn't count as a value, since without the coupling another level lies only 171 meV beyond them, and may be among those pairs.", "Without the coupling, the conduction edge isn't a threefold level that lies clear of the other bands, so it gets no split-off energy."]}, "run_times": {"this_property": ["r²SCAN+SOC single point with band energies (12 atoms, 84 k-points, with a search for the band edges over many further k-points): 11 s on 16 vCPUs (AMD EPYC)."]}}